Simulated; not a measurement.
{"formula": "Ti4Zn2In3", "space_group": "C2/m", "property": "electric field gradients and quadrupole couplings", "method": {"name": "r²SCAN", "program": "dft", "known_error": "In our tests on 74 crystals, none a known magnet or with a U, 83 quadrupole couplings lay typically 10% from the measured ones, but small ones can be far off, and in four salts with nearly degenerate d orbitals Fe's Mössbauer splittings were mostly 1.6 to 3 times too large."}, "notes": ["The gradients are for atoms at rest. Vzz is the tensor's principal value of largest size. A coupling is the size of eQVzz/h, for the isotope's tabulated quadrupole moment Q (Stone, IAEA, INDC(NDS)-0833, 2021). A site's number counts its element's sites in the structure's order.", "Spin–orbit coupling is left out, which can move the gradients at and beside In. In our tests it moved some heavy elements' by next to nothing, and Bi's in Bi₂Se₃ by over half.", "The gradients are those of the magnetic state, whose order, uneven filling of the orbitals or slight distortion can give a site a gradient or an asymmetry that the structure's symmetry forbids. Where it makes a site's atoms differ, the largest is given. An NQR line leaves out the hyperfine field of that order, which would split it.", "The remaining notes are on the crystal's structure and ground state.", "r²SCAN can give a metal moments that are too large, or that the real one lacks, and can choose the wrong order."], "caution": "Some of these results are doubtful; see the notes after them.", "values": {"sites": {"Ti1": {"Vzz_1e21_V_per_m2": -1.97, "asymmetry": 0.34, "isotope": "49Ti", "quadrupole_coupling_size_MHz": 11.8, "highest_NQR_line_MHz": 2.49}, "Ti2": {"Vzz_1e21_V_per_m2": 1.29, "asymmetry": 0.67, "isotope": "49Ti", "quadrupole_coupling_size_MHz": 7.73, "highest_NQR_line_MHz": 1.58}, "Zn": {"Vzz_1e21_V_per_m2": -6.33, "asymmetry": 0.6, "isotope": "67Zn", "quadrupole_coupling_size_MHz": 18.7, "highest_NQR_line_MHz": 5.28}, "In1": {"Vzz_1e21_V_per_m2": -13.8, "asymmetry": 0.27, "Vzz_axis": "at 88° to its shortest bond (to Zn)", "isotope": "115In", "quadrupole_coupling_size_MHz": 257, "highest_NQR_line_MHz": 42.6}, "In2": {"Vzz_1e21_V_per_m2": 3.58, "asymmetry": 0.45, "Vzz_axis": "along its bonds to In and Ti", "isotope": "115In", "quadrupole_coupling_size_MHz": 66.9, "highest_NQR_line_MHz": 11.0}}}, "structure": {"cell": {"a": 9.555, "b": 4.02, "c": 8.894, "beta": 107.54}, "sites": [["Ti", "4i", 0.0195, 0, 0.6799], ["Ti", "4i", 0.3241, 0, 0.1123], ["Zn", "4i", 0.3486, 0, 0.7882], ["In", "2a", 0, 0, 0], ["In", "4i", 0.3269, 0, 0.441]], "relaxed_in": "r²SCAN", "starting_structure": "a calculated one from the Alexandria database"}, "ground_state": {"method": "r²SCAN", "program": "dft", "energy_above_hull_meV_per_atom": 118, "magnetic_order": "antiferromagnetic"}, "notes_on_the_results": {"notes": ["By Löwdin's projections, In1's p orbital along the axis of Vzz holds 1.11 electrons, and the two across it 0.99 each on average; In2's p orbital along the axis of Vzz holds 0.86 electrons, and the two across it 0.89 each on average. These counts move charge from anions to cations, so they compare only between sites with like neighbours, and to about 0.03 electron. In our tests an imbalance of under 0.2 electron followed the gradient poorly.", "At Ti1, Ti2 and Zn, a coarser mesh of k-points may change the gradient by up to a quarter, or by 0.04 × 10²¹ V/m² where it is small."]}, "run_times": {"this_property": ["r²SCAN single point with electric field gradients, 2 runs (18 atoms, spin-polarised): 28 s (288 k-points) and 55 s (648 k-points) on 16 vCPUs (AMD EPYC).", "r²SCAN single point (18 atoms, 288 k-points, spin-polarised): 35 s on 16 vCPUs (AMD EPYC).", "Together these used 31 vCPU-minutes."]}}